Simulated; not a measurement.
{"series": "Wet etching by Br₂, as an oxidant, with 3 further water molecules: Si–SiH₃, with H or OH on the centre", "what_changes": "the number of OH groups on the centre", "about": "These values are gathered from the members' own records, and the series may have further members that aren't given here. A pair of members is compared in the methods that have both. The methods disagree on it if two put it in opposite orders, each by more than any stated margin, and it's otherwise too close to tell if one is within that margin. Signs are counted likewise. A percentage is null where the mean size is within the margin. Agreement between methods doesn't show that they're right.", "quantities": [{"quantity": "the free-energy barrier at 25 °C, in kJ/mol, as the largest rise from the separate reactants, their complex or an intermediate", "methods_and_checks": ["Each cluster is a free molecule, whose name gives the bond that breaks after a dash, or as atoms 1 and 2 of its SMILES, and one step's rate isn't a film's etch rate. The functionals' values are def2-TZVPD single points by PySCF 2.15.1, in SMD water unless another continuum is named, on B3LYP-D4's structures, which a learned potential proposed, and with B3LYP-D4's vibrations. Any CCSD(T) is Psi4 1.11's DLPNO, with MP2's correction to the basis limit and ωB97M-V's solvation. The separate reactants are the cluster alone, and the etchant with its waters, each at 1 mol/L but for water, which is pure. Every method's barrier is along the path whose top is the lowest found by ωB97M-V, though it may start from a minimum beside that path, and every method's highest free energy is on that same path, which needn't be the lowest by the other methods. These calculations missed their check against measurements. ωB97M-V's barriers are 13 kJ/mol (17%) off on average for molecules in water, and order 49 of 53 clearly different pairs rightly, but its differences are about as far off as the measured ones are large. Against films' etch rates it's 27 kJ/mol (30%) off for Si, Ge and their compounds, and 44 (54%) too low for metals' oxides. It orders only 24 of 35 clear pairs of films rightly, and wrongly makes nitride faster than silica in dilute HF, and Ge slower than Si in H₂O₂.", "The products' complex is the lowest oxidised form that was found, which may lie further steps beyond the last saddle."], "members": [{"member": "SiH₃–SiH₃", "note": "Oxidation in one step.", "ωB97M-V": 90.9, "PBE0-D3(BJ)": 62.9, "r²SCAN-D4": 52.4, "LC-ωPBE-D3(BJ)": 101.6, "ωB97M-V in C-PCM": 90.1}, {"member": "Si(OH)₃–SiH₃", "note": "Oxidation in one step. Its record lists a doubt.", "ωB97M-V": 82.7, "PBE0-D3(BJ)": 54.9, "r²SCAN-D4": 38.3, "LC-ωPBE-D3(BJ)": 94.7, "ωB97M-V in C-PCM": 82.2}], "agreement": {"margin": 4.0, "all methods": {"on_each_member's_sign": {"agree": 2, "disagree": 0}, "on_each_pair's_order": {"agree": 1, "disagree": 0}}, "PBE0-D3(BJ) against ωB97M-V": {"on_each_member's_sign": {"agree": 2, "disagree": 0}, "on_each_pair's_order": {"agree": 1, "disagree": 0}, "mean_difference": -27.9, "mean_absolute_difference_as_percent_of_the_mean_size": 32.1, "mean_absolute_difference_in_changes_between_members_as_percent_of_their_mean_size": 2.4}, "r²SCAN-D4 against ωB97M-V": {"on_each_member's_sign": {"agree": 2, "disagree": 0}, "on_each_pair's_order": {"agree": 1, "disagree": 0}, "mean_difference": -41.5, "mean_absolute_difference_as_percent_of_the_mean_size": 47.8, "mean_absolute_difference_in_changes_between_members_as_percent_of_their_mean_size": 72.0}, "LC-ωPBE-D3(BJ) against ωB97M-V": {"on_each_member's_sign": {"agree": 2, "disagree": 0}, "on_each_pair's_order": {"agree": 1, "disagree": 0}, "mean_difference": 11.3, "mean_absolute_difference_as_percent_of_the_mean_size": 13.1, "mean_absolute_difference_in_changes_between_members_as_percent_of_their_mean_size": 15.9}, "ωB97M-V in C-PCM against ωB97M-V": {"on_each_member's_sign": {"agree": 2, "disagree": 0}, "on_each_pair's_order": {"agree": 1, "disagree": 0}, "mean_difference": -0.65, "mean_absolute_difference_as_percent_of_the_mean_size": 0.7, "mean_absolute_difference_in_changes_between_members_as_percent_of_their_mean_size": 3.7}}}, {"quantity": "the path's highest free energy above the separate reactants at 25 °C, in kJ/mol", "methods_and_checks": ["Each cluster is a free molecule, whose name gives the bond that breaks after a dash, or as atoms 1 and 2 of its SMILES, and one step's rate isn't a film's etch rate. The functionals' values are def2-TZVPD single points by PySCF 2.15.1, in SMD water unless another continuum is named, on B3LYP-D4's structures, which a learned potential proposed, and with B3LYP-D4's vibrations. Any CCSD(T) is Psi4 1.11's DLPNO, with MP2's correction to the basis limit and ωB97M-V's solvation. The separate reactants are the cluster alone, and the etchant with its waters, each at 1 mol/L but for water, which is pure. Every method's barrier is along the path whose top is the lowest found by ωB97M-V, though it may start from a minimum beside that path, and every method's highest free energy is on that same path, which needn't be the lowest by the other methods. These calculations missed their check against measurements. ωB97M-V's barriers are 13 kJ/mol (17%) off on average for molecules in water, and order 49 of 53 clearly different pairs rightly, but its differences are about as far off as the measured ones are large. Against films' etch rates it's 27 kJ/mol (30%) off for Si, Ge and their compounds, and 44 (54%) too low for metals' oxides. It orders only 24 of 35 clear pairs of films rightly, and wrongly makes nitride faster than silica in dilute HF, and Ge slower than Si in H₂O₂.", "The products' complex is the lowest oxidised form that was found, which may lie further steps beyond the last saddle."], "members": [{"member": "SiH₃–SiH₃", "ωB97M-V": 90.9, "PBE0-D3(BJ)": 62.9, "r²SCAN-D4": 52.4, "LC-ωPBE-D3(BJ)": 101.6, "ωB97M-V in C-PCM": 90.1}, {"member": "Si(OH)₃–SiH₃", "ωB97M-V": 82.7, "PBE0-D3(BJ)": 54.9, "r²SCAN-D4": 38.3, "LC-ωPBE-D3(BJ)": 94.7, "ωB97M-V in C-PCM": 82.2}], "agreement": {"margin": 4.0, "all methods": {"on_each_member's_sign": {"agree": 2, "disagree": 0}, "on_each_pair's_order": {"agree": 1, "disagree": 0}}, "PBE0-D3(BJ) against ωB97M-V": {"on_each_member's_sign": {"agree": 2, "disagree": 0}, "on_each_pair's_order": {"agree": 1, "disagree": 0}, "mean_difference": -27.9, "mean_absolute_difference_as_percent_of_the_mean_size": 32.1, "mean_absolute_difference_in_changes_between_members_as_percent_of_their_mean_size": 2.4}, "r²SCAN-D4 against ωB97M-V": {"on_each_member's_sign": {"agree": 2, "disagree": 0}, "on_each_pair's_order": {"agree": 1, "disagree": 0}, "mean_difference": -41.5, "mean_absolute_difference_as_percent_of_the_mean_size": 47.8, "mean_absolute_difference_in_changes_between_members_as_percent_of_their_mean_size": 72.0}, "LC-ωPBE-D3(BJ) against ωB97M-V": {"on_each_member's_sign": {"agree": 2, "disagree": 0}, "on_each_pair's_order": {"agree": 1, "disagree": 0}, "mean_difference": 11.3, "mean_absolute_difference_as_percent_of_the_mean_size": 13.1, "mean_absolute_difference_in_changes_between_members_as_percent_of_their_mean_size": 15.9}, "ωB97M-V in C-PCM against ωB97M-V": {"on_each_member's_sign": {"agree": 2, "disagree": 0}, "on_each_pair's_order": {"agree": 1, "disagree": 0}, "mean_difference": -0.65, "mean_absolute_difference_as_percent_of_the_mean_size": 0.7, "mean_absolute_difference_in_changes_between_members_as_percent_of_their_mean_size": 3.7}}}, {"quantity": "the free energy of the whole reaction with the neutral reagent, between separate molecules with no explicit water at 25 °C, in kJ/mol", "methods_and_checks": ["Each cluster is a free molecule, whose name gives the bond that breaks after a dash, or as atoms 1 and 2 of its SMILES, and one step's rate isn't a film's etch rate. The functionals' values are def2-TZVPD single points by PySCF 2.15.1, in SMD water unless another continuum is named, on B3LYP-D4's structures, which a learned potential proposed, and with B3LYP-D4's vibrations. Any CCSD(T) is Psi4 1.11's DLPNO, with MP2's correction to the basis limit and ωB97M-V's solvation. The separate reactants are the cluster alone, and the etchant with its waters, each at 1 mol/L but for water, which is pure.", "Against eight measured equilibria, ωB97M-V's net reactions are 28 kJ/mol (109%) too favourable for the four in which HF replaces a borate's OH, and 6 (47%) off on average for the rest."], "members": [{"member": "SiH₃–SiH₃", "ωB97M-V": -277.2, "PBE0-D3(BJ)": -262.4, "r²SCAN-D4": -269.2, "LC-ωPBE-D3(BJ)": -274.3, "CCSD(T)": -272.3, "ωB97M-V in C-PCM": -274.5}, {"member": "Si(OH)₃–SiH₃", "ωB97M-V": -302.1, "PBE0-D3(BJ)": -288.0, "r²SCAN-D4": -297.7, "LC-ωPBE-D3(BJ)": -299.4, "CCSD(T)": -296.6, "ωB97M-V in C-PCM": -300.3}], "agreement": {"margin": 4.0, "all methods": {"on_each_member's_sign": {"agree": 2, "disagree": 0}, "on_each_pair's_order": {"agree": 1, "disagree": 0}}, "PBE0-D3(BJ) against ωB97M-V": {"on_each_member's_sign": {"agree": 2, "disagree": 0}, "on_each_pair's_order": {"agree": 1, "disagree": 0}, "mean_difference": 14.5, "mean_absolute_difference_as_percent_of_the_mean_size": 5.0, "mean_absolute_difference_in_changes_between_members_as_percent_of_their_mean_size": 2.8}, "r²SCAN-D4 against ωB97M-V": {"on_each_member's_sign": {"agree": 2, "disagree": 0}, "on_each_pair's_order": {"agree": 1, "disagree": 0}, "mean_difference": 6.2, "mean_absolute_difference_as_percent_of_the_mean_size": 2.1, "mean_absolute_difference_in_changes_between_members_as_percent_of_their_mean_size": 14.5}, "LC-ωPBE-D3(BJ) against ωB97M-V": {"on_each_member's_sign": {"agree": 2, "disagree": 0}, "on_each_pair's_order": {"agree": 1, "disagree": 0}, "mean_difference": 2.8, "mean_absolute_difference_as_percent_of_the_mean_size": 1.0, "mean_absolute_difference_in_changes_between_members_as_percent_of_their_mean_size": 0.8}, "CCSD(T) against ωB97M-V": {"on_each_member's_sign": {"agree": 2, "disagree": 0}, "on_each_pair's_order": {"agree": 1, "disagree": 0}, "mean_difference": 5.2, "mean_absolute_difference_as_percent_of_the_mean_size": 1.8, "mean_absolute_difference_in_changes_between_members_as_percent_of_their_mean_size": 2.4}, "ωB97M-V in C-PCM against ωB97M-V": {"on_each_member's_sign": {"agree": 2, "disagree": 0}, "on_each_pair's_order": {"agree": 1, "disagree": 0}, "mean_difference": 2.25, "mean_absolute_difference_as_percent_of_the_mean_size": 0.8, "mean_absolute_difference_in_changes_between_members_as_percent_of_their_mean_size": 3.6}}}]}